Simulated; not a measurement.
{"material": "amorphous Ni₅₁Cu₃₀P₁₉", "nominal_atomic_percent": {"Cu": 30.0, "Ni": 51.0, "P": 19.0}, "how_its_cells_were_made": "The learned potential PET-MAD-S 1.6 cooled 6 melts of about 100 atoms (starting temperature 1500 to 1800 K) at 16 to 20 K/ps, with its pressure corrected to DFT's, to 45% of their starting temperature, and then to 300 K in a few ps. VASP, in r²SCAN at one k-point, without spin, then relaxed each glass's atoms and volume at 0 K. So fast a quench leaves more disorder than a real glass has, and the composition may really crystallise or unmix.", "cell": "Number 2 of 6. One cell's values scatter about the glass's.", "atoms_in_the_cell": {"Cu": 31, "Ni": 52, "P": 19}, "structure": {"method": "A learned potential's quench, relaxed in r²SCAN by VASP.", "cubic_cell_side_angstrom": 10.439, "positions_angstrom": {"Cu": [[4.2, 9.97, 0.38], [2.83, 5.39, 9.39], [1.17, 4.88, 1.19], [7.18, 10.03, 5.13], [5.95, 8.49, 9.51], [2.45, 3.68, 2.91], [6.05, 4.54, 5.83], [0.17, 6.24, 2.78], [4.12, 5.35, 3.78], [9.38, 0.5, 8.96], [8.42, 5.46, 2.38], [2.86, 3.13, 8.08], [6.12, 4.93, 1.54], [6.17, 9.16, 1.46], [0.53, 2.24, 7.66], [7.79, 2.88, 2.46], [7.05, 0.28, 9.79], [2.97, 0.28, 4.63], [0.95, 10.19, 7.84], [2.5, 3.15, 0.31], [3.8, 7.53, 0.16], [2.49, 6.77, 2.43], [1.85, 7.15, 7.96], [2.31, 1.1, 9.38], [8.72, 1.36, 0.86], [8.25, 4.24, 4.57], [10.23, 3.86, 3.12], [5.36, 5.98, 9.79], [5.04, 7.06, 2.12], [4.71, 3.63, 9.59], [3.72, 5.14, 1.19]], "Ni": [[6.91, 4.53, 8.38], [6.91, 2.01, 4.68], [9.45, 3.84, 0.76], [7.88, 6.11, 6.19], [9.41, 4.75, 7.69], [9.67, 7.13, 4.7], [6.08, 1.17, 1.32], [7.53, 0.15, 2.85], [5.16, 2.7, 7.09], [8.85, 2.88, 9.07], [4.38, 2.88, 4.63], [3.0, 6.59, 5.8], [4.75, 3.06, 2.18], [1.57, 8.16, 4.18], [8.5, 9.07, 0.48], [5.4, 7.04, 5.64], [8.17, 8.04, 2.74], [3.57, 9.18, 2.67], [9.97, 7.12, 7.12], [9.48, 6.56, 0.47], [1.15, 10.28, 2.89], [5.77, 8.63, 3.79], [4.31, 5.15, 7.51], [1.45, 5.21, 4.55], [10.21, 8.39, 9.23], [4.9, 1.14, 9.02], [9.13, 9.76, 6.81], [7.12, 7.0, 0.81], [8.01, 2.92, 6.76], [4.25, 7.59, 7.95], [0.75, 4.1, 9.31], [1.41, 7.04, 0.15], [3.04, 1.28, 2.3], [2.31, 9.05, 9.39], [10.19, 3.07, 5.5], [7.99, 6.78, 8.82], [5.17, 0.61, 3.48], [6.6, 6.07, 3.77], [0.57, 0.59, 5.57], [2.11, 2.62, 5.68], [2.52, 8.99, 6.43], [9.53, 1.47, 3.6], [4.93, 9.46, 6.22], [0.47, 10.36, 0.36], [7.0, 8.35, 7.01], [0.69, 2.14, 1.7], [0.14, 8.31, 1.86], [3.29, 0.91, 6.99], [1.41, 4.84, 7.01], [6.92, 3.09, 0.13], [9.49, 9.49, 4.31], [6.81, 0.59, 7.23]], "P": [[10.04, 5.26, 5.7], [4.21, 1.78, 0.53], [3.99, 9.72, 8.25], [6.79, 2.32, 8.52], [3.25, 4.42, 5.79], [9.48, 10.09, 2.18], [0.06, 6.15, 9.03], [6.12, 3.91, 3.64], [7.85, 5.1, 10.36], [8.17, 9.04, 8.68], [2.08, 8.99, 1.14], [6.11, 6.41, 7.6], [3.76, 8.28, 4.67], [0.43, 8.71, 5.93], [5.12, 1.06, 5.64], [0.24, 2.1, 10.04], [8.83, 1.23, 5.7], [7.55, 7.78, 4.82], [1.33, 1.85, 3.82]]}}, "density": {"method": "The volume that VASP's r²SCAN gave after the learned potential's quench.", "known_error": "Against 31 measured amorphous metals it was 3% high on average, and its root-mean-square error in a change was 9%.", "g_per_cm3": 8.19}, "resistivity": {"method": "Calculated by the Kubo–Greenwood formula, in r²SCAN without spin, by our plane-wave PAW DFT code, at 500 eV on a shifted 3×3×3 mesh. The formula's delta function is broadened to a half-width of 0.1 eV at 1/e of its height. The conductivity is averaged over the axes. The structure is VASP's relaxed one, with no thermal motion, so the temperature enters only by the Fermi function. Spin–orbit coupling, localisation beyond the cell, and a real sample's impurities, voids and surfaces are left out.", "known_error": "It narrowly missed our bar on 93 measured amorphous metals with under 40% of Mn, Fe and Co. It was about 10% low on average, and the root-mean-square error of the logarithm was 26% (32% among films), against 53% for one constant. By a split made afterwards, the 71 that are based on transition metals give 21% against 28%, with 83% of clearly different pairs in the right order, where our bar is 85%. All ten that measure over 300 µΩ cm came out at 0.4 to 0.7 of that. Only one of the 93 held nitrogen, and none was a boride or phosphide of an early transition metal.", "cautions": ["Some of these results are doubtful; see the notes after them."], "at_300_k_microohm_cm": 132.0, "at_other_broadenings_microohm_cm": {"0.05 eV": 133.0, "0.2 eV": 130.0, "0.4 eV": 143.0}, "notes_on_the_results": {"cautions": ["In this cell, the program found no broadening at which the conductivity is level at 300 K.", "Among the checked alloys that were calculated at 100 to 200 µΩ cm, one constant did as well as this method (22%), so a small difference from another such alloy may not be real."]}}, "density_of_states": {"method": "Our sums over the same levels, in r²SCAN without spin, by our plane-wave PAW DFT code, each broadened by exp(−x²/s²) with s = 0.15 eV, and counting both spins.", "known_error": "It wasn't checked against measurements. A measured Sommerfeld coefficient is larger than the bare one, by the electrons' coupling to vibrations and spins.", "at_the_fermi_level_per_ev_and_atom": 0.5}, "run_times": ["r²SCAN ground state and Kubo–Greenwood sums in our DFT code (102 atoms): 125 s on 16 vCPUs (AMD EPYC)."]}